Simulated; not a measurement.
{"series": "Br atoms through sheets with a six-atom hole (one ring)", "what_changes": "the sheet", "about": "These values are gathered from the members' own records, and the series may have further members that aren't given here. A pair of members is compared in the methods that have both. The methods disagree on it if two put it in opposite orders, each by more than any stated margin, and it's otherwise too close to tell if one is within that margin. Signs are counted likewise. A percentage is null where the mean size is within the margin. Agreement between methods doesn't show that they're right.", "quantities": [{"quantity": "the barrier for one neutral atom to pass through, from where it lands on the upper face (0 where it falls into the opening; a low one can hide a deep trap, as it leaves out the energy to get away), in eV", "methods_and_checks": ["Plane-wave PAW DFT in VASP 6.6.1, on a neutral, free-standing sheet. r²SCAN+rVV10 (in TaS₂ and NbS₂, rev-vdW-DF2) relaxed the minima and paths, which the learned potential PET-MAD-S 1.6 proposed, and the other functionals are single points at its structures. Energies are static, with no zero-point terms. This kind missed its only measured barrier: r²SCAN+rVV10 gives 4.2 eV for H through flat graphene, four times the 1.0 eV that one lab infers for it (Sun et al., arXiv:1912.09220), perhaps of another process. H's binding to graphene is within 3% of a value inferred from its lifetime on graphite, and Si's bond in graphene's vacancy within 4% of its imaged length. Six of seven observed sites or moments are right. The exception is H on h-BN, which is seen on B in a thin film, and here rests unbonded. Nothing is checked for the chalcogenides, or for a barrier at a defect. The search can miss a lower path or minimum. Two random cases that were searched again, harder and from another seed, gave the same within 1 meV, which is too few to say how often. The cell's size is still untested for atoms. The other functionals are at the main one's lattice constant, so part of their spread is strain. In graphene and h-BN, RPBE gains about 0.8 eV for each Å by which the sheet's bonds lengthen in all, which can be most of a low barrier, and rev-vdW-DF2 a third of that. "], "members": [{"member": "graphene", "note": "From above the atom relaxes as far as it does from below, so no barrier was found on the way in. What holds it back is the depth of its minimum. Another drop stopped further out, at a height of 0.8 Å and 0.7 eV higher in r²SCAN+rVV10, and the hop in from there wasn't climbed. In r²SCAN+rVV10 the opening holds the atom 3.3 eV more tightly than the perfect sheet's face does, so getting away costs more than passing. 1 of the proposed minima didn't relax in DFT, and could be lower.", "r²SCAN+rVV10": 0.0}, {"member": "monolayer h-BN", "note": "From above the atom relaxes as far as it does from below, so no barrier was found on the way in. What holds it back is the depth of its minimum. In r²SCAN+rVV10 the opening holds the atom 2.9 eV more tightly than the perfect sheet's face does, so getting away costs more than passing.", "r²SCAN+rVV10": 0.0}]}, {"quantity": "the atom's binding energy in the deepest minimum that was found at the opening with the sheet's atoms in their places, from the free atom (positive where it binds), in eV", "methods_and_checks": ["Plane-wave PAW DFT in VASP 6.6.1, on a neutral, free-standing sheet. r²SCAN+rVV10 (in TaS₂ and NbS₂, rev-vdW-DF2) relaxed the minima and paths, which the learned potential PET-MAD-S 1.6 proposed, and the other functionals are single points at its structures. Energies are static, with no zero-point terms. This kind missed its only measured barrier: r²SCAN+rVV10 gives 4.2 eV for H through flat graphene, four times the 1.0 eV that one lab infers for it (Sun et al., arXiv:1912.09220), perhaps of another process. H's binding to graphene is within 3% of a value inferred from its lifetime on graphite, and Si's bond in graphene's vacancy within 4% of its imaged length. Six of seven observed sites or moments are right. The exception is H on h-BN, which is seen on B in a thin film, and here rests unbonded. Nothing is checked for the chalcogenides, or for a barrier at a defect. The search can miss a lower path or minimum. Two random cases that were searched again, harder and from another seed, gave the same within 1 meV, which is too few to say how often. The cell's size is still untested for atoms. The other functionals are at the main one's lattice constant, so part of their spread is strain. In graphene and h-BN, RPBE gains about 0.8 eV for each Å by which the sheet's bonds lengthen in all, which can be most of a low barrier, and rev-vdW-DF2 a third of that. "], "members": [{"member": "graphene", "note": "1 of the proposed minima didn't relax in DFT, and could be lower.", "r²SCAN+rVV10": 4.05, "HSE06+D3(BJ)": 4.08, "rev-vdW-DF2": 4.77, "RPBE+D3(0)": 4.36}, {"member": "monolayer h-BN", "r²SCAN+rVV10": 3.47, "HSE06+D3(BJ)": 3.37, "rev-vdW-DF2": 3.53, "RPBE+D3(0)": 3.23}], "agreement": {"margin": 0.1, "all methods": {"on_each_member's_sign": {"agree": 2, "disagree": 0}, "on_each_pair's_order": {"agree": 1, "disagree": 0}}, "HSE06+D3(BJ) against r²SCAN+rVV10": {"on_each_member's_sign": {"agree": 2, "disagree": 0}, "on_each_pair's_order": {"agree": 1, "disagree": 0}, "mean_difference": -0.035, "mean_absolute_difference_as_percent_of_the_mean_size": 1.7, "mean_absolute_difference_in_changes_between_members_as_percent_of_their_mean_size": 22.4}, "rev-vdW-DF2 against r²SCAN+rVV10": {"on_each_member's_sign": {"agree": 2, "disagree": 0}, "on_each_pair's_order": {"agree": 1, "disagree": 0}, "mean_difference": 0.39, "mean_absolute_difference_as_percent_of_the_mean_size": 10.4, "mean_absolute_difference_in_changes_between_members_as_percent_of_their_mean_size": 113.8}, "RPBE+D3(0) against r²SCAN+rVV10": {"on_each_member's_sign": {"agree": 2, "disagree": 0}, "on_each_pair's_order": {"agree": 1, "disagree": 0}, "mean_difference": 0.035, "mean_absolute_difference_as_percent_of_the_mean_size": 7.3, "mean_absolute_difference_in_changes_between_members_as_percent_of_their_mean_size": 94.8}}}]}